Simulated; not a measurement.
{"formula": "MnAuBr6", "space_group": "C2/m", "property": "Mössbauer parameters", "of": {"nucleus": "197Au"}, "method": {"name": "r²SCAN+rVV10", "program": "dft", "known_error": "Those of linear gold(I) were 11 to 38% too small, and those of square-planar gold(III) up to 1.9 mm/s off, most of all where the measured one is near zero. These runs use the DFT code's usual PAW data, as the ground state did."}, "notes": ["The hyperfine field rests on the calculated magnetic order, leaves out its orbital and dipolar parts, which can be as large, and isn't given as a value. It has hardly been tested at this nucleus, and may be several times off.", "Spin–orbit coupling is left out, which can move the gradients at and beside Au. In our tests it moved some heavy elements' by next to nothing, and Bi's in Bi₂Se₃ by over half.", "The gradients are those of the magnetic state, whose order, uneven filling of the orbitals or slight distortion can give a site a gradient or an asymmetry that the structure's symmetry forbids.", "The remaining notes are on the crystal's structure and ground state.", "In our tests on five chlorides and bromides, the gap in r²SCAN with a U was up to 1.5 eV too narrow.", "r²SCAN+U+rVV10 can choose the wrong magnetic order, or give one to a crystal that really has none."], "caution": "The crystal's structure or ground state is in some doubt; see the notes after the results.", "values": {"sites": {"Au": {"isomer_shift_mm_per_s": null, "quadrupole_splitting_mm_per_s": 0.49, "Vzz_1e21_V_per_m2": 4.64, "asymmetry": 0.13, "Vzz_axis": "at 76° to its shortest bond (to Br)", "contact_hyperfine_field_T": null}}}, "structure": {"cell": {"a": 8.202, "b": 8.302, "c": 7.197, "beta": 101.52}, "sites": [["Mn", "2a", 0, 0, 0], ["Au", "2c", 0, 0, 0.5], ["Br", "4i", 0.2878, 0, 0.9671], ["Br", "8j", 0.0754, 0.2085, 0.289]], "relaxed_in": "r²SCAN+U+rVV10 (U = 1.7 eV on Mn)", "starting_structure": "a calculated one from the Alexandria database"}, "ground_state": {"method": "r²SCAN+U+rVV10", "program": "dft", "energy_above_hull_meV_per_atom": 68, "magnetic_order": "antiferromagnetic"}, "notes_on_the_results": {"notes": ["The parameters are for atoms at rest. Velocities are for the γ ray of 77.3 keV. They are calculated without the U, on the structure and in the magnetic order that r²SCAN+U+rVV10 gave. The splitting has the sign of eQVzz, for the ground level's tabulated quadrupole moment Q of +547 mb (Stone, IAEA, INDC(NDS)-0833, 2021).", "At Au the isomer shift comes out as +0.45 mm/s.", "At Au the calculation gives a contact hyperfine field of zero.", "By Löwdin's projections in the DFT code, Au's d orbitals hold 9.39 electrons, and dxy + dx²−y² − (dxz + dyz)/2 − dz² is −0.39, with z along the axis of Vzz. These counts move charge from anions to cations, so they compare only between sites with like neighbours, and to about 0.03 electron. A positive imbalance makes Vzz more positive, but uneven p orbitals, which aren't counted, often outweigh it.", "The isomer shift is against a source in Pt, from the density at the nucleus by a straight line that is fitted to the measured shifts of 12 sites. It misses those by nearly a fifth of their range, so the shift isn't given as a value.", "The remaining notes are on the crystal's structure and ground state.", "The electrons with a U may settle in several states, and this is the lowest that a search found in this cell."]}, "run_times": {"this_property": ["r²SCAN+rVV10 single point with electric field gradients (16 atoms, 96 k-points, spin-polarised): 44 s on 16 vCPUs (Intel Xeon).", "r²SCAN+rVV10 single point, 3 runs (16 atoms, spin-polarised): from 35 s (24 k-points) to 2.0 min (96 k-points) on 16 vCPUs, summing to 3.3 min.", "Together these used 64 vCPU-minutes."]}}